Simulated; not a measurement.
{"formula": "Na2AlF5", "space_group": "Cmcm", "property": "relaxed structure and formation energy", "method": {"name": "r²SCAN", "program": "dft", "known_error": "On oxides and halides in our tests, it missed measured formation enthalpies by 0.07 eV per atom and volumes by 1% on average. Its competing phases and elements may have used any of our builds. Put on one zero, their energies agreed within 0.13 meV per atom in nine of ten, but about one magnetic run in fifty ended in another state."}, "notes": ["A learned potential took the relaxation's first steps, and DFT finished it. No distortion of lower symmetry was looked for, except any that an order of spins or orbitals brings, so the crystal may be unstable against one.", "The hull is built from a list of measured and predicted phases of these elements, in the same method. Most of those were relaxed by a learned potential and then loosely by DFT, which in a few left the potential's cell as it was.", "A label such as F1 counts that element's sites, in the structure's order.", "The formation energy is relative to bcc Na, fcc Al and F₂ molecules.", "The gap of a halide in r²SCAN is typically 25 to 35% too narrow, by our tests."], "structure": {"cell": {"a": 3.708, "b": 11.28, "c": 10.328}, "sites": [["Na", "8f", 0, 0.1369, 0.0649], ["Al", "4c", 0, 0.8425, 0.25], ["F", "4c", 0, 0.3313, 0.25], ["F", "8f", 0, 0.048, 0.6276], ["F", "8f", 0, 0.2699, 0.6234]], "relaxed_in": "r²SCAN", "before_relaxation": {"source": "a calculated one from the Alexandria database", "space_group": "Cmcm", "cell": {"a": 3.76, "b": 11.424, "c": 10.516}, "sites": [["Na", "8f", 0, 0.1357, 0.066], ["Al", "4c", 0, 0.8412, 0.25], ["F", "4c", 0, 0.3301, 0.25], ["F", "8f", 0, 0.0494, 0.6281], ["F", "8f", 0, 0.2714, 0.6244]]}}, "values": {"formation_energy_eV_per_atom": -3.445, "energy_above_hull_meV_per_atom": 39, "cohesive_energy_eV_per_atom": 4.71, "band_gap_eV": 7.34, "gap_is_direct": true, "least_direct_gap_eV": 7.34, "density_g_per_cm3": 2.58, "volume_Å3_per_atom": 13.5, "magnetic_order": "none", "dimensions_of_bonding": 3, "is_polar": false, "nearest_neighbours_Å": {"Al–F": 1.77, "Na–F": 2.18}, "neighbours": {"Na": "5 F at 2.18 to 2.46 Å [1 more F at 2.91 Å]", "Al": "6 F (2 at 1.77, 2 at 1.82 and 2 at 1.86 Å) [AlF₆ octahedron]", "F1": "2 Al at 1.86 Å (172° apart)", "F2": "1 Al at 1.77 Å and 2 Na at 2.18 and 2.23 Å", "F3": "1 Al at 1.82 Å and 3 Na (2 at 2.22 and 1 at 2.46 Å)"}, "shortest_distances_of_other_pairs_Å": {"Na–Al": 3.26, "Na–Na": 3.37, "Al–Al": 3.71}, "lowest_mixture_of_other_formulas": [{"formula": "Na5Al3F14", "space_group": "P4/mnc", "share_of_atoms": 0.688, "formation_energy_eV_per_atom": -3.521, "structure_is_from": "the Materials Project"}, {"formula": "Na3AlF6", "space_group": "P2_1/c", "share_of_atoms": 0.312, "formation_energy_eV_per_atom": -3.403, "structure_is_from": "the Materials Project"}], "energy_above_that_mixture_meV_per_atom": 39}, "notes_on_the_results": {"notes": ["Through its 5 F, Na shares edges with 3 Na and 1 Al, and corners with 2 Na (Na–F–Na 114°) and 3 Al. Through its 6 F, Al shares edges with 2 Na, and corners with 6 Na and 2 Al (Al–F–Al 172°).", "Learned potentials relaxed some other structures of this formula and put them higher, and DFT didn't calculate them. The nearest is in space group P4/mmm, and is estimated to lie about 75 meV per atom higher.", "The relaxed crystal is itself among the listed phases, one from Alexandria.", "No moments survive from a start with parallel spins.", "The band gap is direct, at Γ."]}, "run_times": {"relaxation_and_ground_state": ["The learned potential PET-MAD, first guess at the structure, which DFT may not use (16 atoms): 10 s on 4 vCPUs (Intel Xeon).", "r²SCAN single point, 2 runs (16 atoms): 9 s (180 k-points) and 10 s (48 k-points, spin-polarised) on 4 vCPUs.", "r²SCAN relaxation (16 atoms, 48 k-points, 4 steps): 8 s on 4 vCPUs (AMD EPYC 9R45).", "r²SCAN single point with band energies (16 atoms, 48 k-points, bands at 82 k-points): 5 s on 16 vCPUs (AMD EPYC).", "r²SCAN single point with band energies (16 atoms, 48 k-points, bands at 11 k-points): 12 s on 4 vCPUs (Intel Xeon Platinum 8124M).", "Together these used 4.6 vCPU-minutes."]}}